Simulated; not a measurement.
{"formula": "YPd4GaAl2", "space_group": "R-3m", "property": "electric field gradients and quadrupole couplings", "method": {"name": "r²SCAN", "program": "our DFT code", "known_error": "In our tests on 74 crystals, 83 quadrupole couplings of various elements lay typically 10% from the measured ones, and within 25% four times in five, though small ones can be far off."}, "notes": ["The gradients are for atoms at rest. Vzz is the tensor's principal value of largest size. A coupling is the size of eQVzz/h, for the isotope's tabulated quadrupole moment Q (Stone, IAEA, INDC(NDS)-0833, 2021). A site's number counts its element's sites in the structure's order."], "caution": "Some of these results are doubtful; see the notes after them.", "values": {"sites": {"Y": {"Vzz_1e21_V_per_m2": -2.34, "asymmetry": 0.0}, "Pd1": {"Vzz_1e21_V_per_m2": 0.46, "asymmetry": 0.0, "isotope": "105Pd", "quadrupole_coupling_size_MHz": 7.31, "highest_NQR_line_MHz": 2.19}, "Pd2": {"Vzz_1e21_V_per_m2": 1.28, "asymmetry": 0.0, "isotope": "105Pd", "quadrupole_coupling_size_MHz": 20.4, "highest_NQR_line_MHz": 6.13}, "Ga": {"Vzz_1e21_V_per_m2": -0.24, "asymmetry": 0.0, "isotope": "69Ga", "quadrupole_coupling_size_MHz": 0.997, "highest_NQR_line_MHz": 0.498}, "Al": {"Vzz_1e21_V_per_m2": 2.34, "asymmetry": 0.0, "Vzz_axis": "along c (towards a neighbouring Pd)", "isotope": "27Al", "quadrupole_coupling_size_MHz": 8.31, "highest_NQR_line_MHz": 2.49}}}, "structure": {"cell": {"a": 4.279, "c": 25.405}, "sites": [["Y", "3a", 0, 0, 0], ["Pd", "6c", 0, 0, 0.1334], ["Pd", "6c", 0, 0, 0.4026], ["Ga", "3b", 0, 0, 0.5], ["Al", "6c", 0, 0, 0.2423]], "relaxed_in": "r²SCAN", "starting_structure": "a calculated one from the Alexandria database"}, "ground_state": {"method": "r²SCAN", "program": "our DFT code", "energy_above_hull_meV_per_atom": 98, "magnetic_order": "none"}, "notes_on_the_results": {"notes": ["By Löwdin's projections, Al's p orbital along the axis of Vzz holds 0.72 electrons, and the two across it 0.79 each on average. These counts move charge from anions to cations, so they compare only between sites with like neighbours, and to about 0.03 electron. In our tests an imbalance of under 0.2 electron followed the gradient poorly.", "The gradient at Pd1 and Pd2 is what is left of large parts that cancel. In our repeats of gradients over 0.3 × 10²¹ V/m² that passed our other checks, our DFT code's and VASP's sizes differed by over a quarter at 3 of 36 sites of Pd and 12 of 55 of Pt.", "At Y, Pd1, Pd2 and Ga, a coarser mesh of k-points may change the gradient by up to a quarter, or by 0.04 × 10²¹ V/m² where it is small."]}, "run_times": {"this_property": ["Our DFT code, r²SCAN single point with electric field gradients (8 atoms, 3,200 k-points): 36 s on 16 vCPUs (Intel Xeon).", "Our DFT code, r²SCAN single point with electric field gradients (8 atoms, 1,350 k-points): 34 s on 4 vCPUs (Intel Xeon).", "Our DFT code, r²SCAN single point (8 atoms, 722 k-points): 28 s on 4 vCPUs (Intel Xeon).", "Together these used 14 vCPU-minutes."]}}